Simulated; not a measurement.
{"formula": "Sc4TeSe", "space_group": "P2_1/m", "property": "plasma frequency and Fermi velocity", "method": {"name": "r²SCAN", "program": "The DFT code and BoltzTraP2 26.3.1", "known_error": "In our tests on 28 metals, its plasma frequencies missed the measured ones by 13% in the median and were mostly too high, most of all in the magnets Fe and FeSn, at 1.7 and 2.6 times the measured."}, "notes": ["BoltzTraP2 interpolated the bands from 1598 irreducible k-points. The sums over the Fermi surface are at 300 K, without spin–orbit coupling. The plasma frequency is Drude's, unscreened. All electrons are taken to have one mean free path λ, which isn't calculated. Correlations that make electrons heavier are left out.", "These are the figures of the magnetic order that is given, and can change much with that order.", "The remaining notes are on the crystal's structure and ground state.", "r²SCAN can give a metal moments that are too large, or that the real one lacks, and can choose the wrong order."], "caution": "The crystal's structure or ground state is in some doubt; see the notes after the results.", "values": {"plasma_frequency_eV": 2.22, "rms_fermi_velocity_1e5_m_per_s": 2.55, "resistivity_times_mean_free_path_1e-16_ohm_m2": 28.3, "lowest_plasma_frequency_eV": 1.89, "highest_plasma_frequency_eV": 2.64, "resistivity_times_mean_free_path_along_best_axis_1e-16_ohm_m2": 19.5, "resistivity_times_mean_free_path_along_worst_axis_1e-16_ohm_m2": 37.6, "spin_polarisation_of_current_percent": 28}, "structure": {"cell": {"a": 6.313, "b": 5.828, "c": 7.597, "beta": 107.62}, "sites": [["Sc", "2e", 0.0926, 0.25, 0.3919], ["Sc", "2e", 0.127, 0.25, 0.9113], ["Sc", "4f", 0.4995, 0.4999, 0.7028], ["Te", "2e", 0.7204, 0.25, 0.0518], ["Se", "2e", 0.8034, 0.25, 0.582]], "relaxed_in": "r²SCAN", "starting_structure": "a calculated one from the Alexandria database"}, "ground_state": {"method": "r²SCAN", "program": "dft", "energy_above_hull_meV_per_atom": 103, "magnetic_order": "ferromagnetic", "kind_of_order_is_decided_in_this_method": false}, "notes_on_the_results": {"notes": ["The plasma frequency is 2.64 eV along b, 2.05 at 6° from c and 1.89 at 6° from the normal to the bc plane, with a root mean square of 2.22.", "The resistivity times λ is 19.5 × 10⁻¹⁶ Ω m² along b, 35.6 at 12° from the normal to the ab plane and 37.6 at 12° from a, with a harmonic mean of 28.3.", "The mean plasma frequency is 1.77 eV for the majority spin and 1.33 eV for the minority spin, which add in squares. In these sums the two spins have 0.32 and 0.33 states per eV and atom, with root-mean-square velocities of 2.90 and 2.15 × 10⁵ m/s. With one relaxation time, the current's spin polarisation is 28%, in favour of the majority spin.", "The remaining notes are on the crystal's structure and ground state.", "The magnetic order is undecided, since the lowest states are too close to rank with confidence."]}, "run_times": {"this_property": ["r²SCAN single point with band energies, 8 runs (12 atoms, 384 k-points, spin-polarised): from 42 s (bands at 88 k-points) to 2.1 min (bands at 799 k-points) on 16 vCPUs (AMD EPYC), summing to 11 min.", "BoltzTraP2, band interpolation and Boltzmann transport, 4 runs (12 atoms, 17 bands): from 5 s (220 irreducible k-points) to 18 s (1,598 irreducible k-points) on 4 vCPUs (AMD EPYC), summing to 36 s.", "Together these used 3.0 vCPU-hours."]}}